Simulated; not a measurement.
{"formula": "Zn2Ga12Al5", "space_group": "C2/m", "property": "plasma frequency and Fermi velocity", "method": {"name": "r²SCAN", "program": "The DFT code and BoltzTraP2 26.3.1", "known_error": "In our tests on 28 metals, its plasma frequencies missed the measured ones by 13% in the median and were mostly too high, most of all in the magnets Fe and FeSn, at 1.7 and 2.6 times the measured."}, "notes": ["BoltzTraP2 interpolated the bands from 10835 irreducible k-points. The sums over the Fermi surface are at 300 K, without spin–orbit coupling. The plasma frequency is Drude's, unscreened. All electrons are taken to have one mean free path λ, which isn't calculated. Correlations that make electrons heavier are left out."], "caution": "The crystal's structure or ground state is in some doubt; see the notes after the results.", "structure": {"cell": {"a": 13.438, "b": 7.749, "c": 6.583, "beta": 103.02}, "sites": [["Zn", "4g", 0, 0.2952, 0], ["Ga", "4i", 0.0906, 0, 0.9226], ["Ga", "4i", 0.4136, 0, 0.6867], ["Ga", "8j", 0.0925, 0.2966, 0.658], ["Ga", "8j", 0.1948, 0.2068, 0.2418], ["Al", "2c", 0, 0, 0.5], ["Al", "4i", 0.2044, 0, 0.5816], ["Al", "4i", 0.3059, 0, 0.0201]], "relaxed_in": "r²SCAN", "starting_structure": "a calculated one from the Alexandria database"}, "values": {"plasma_frequency_eV": 7.05, "rms_fermi_velocity_1e5_m_per_s": 9.85, "resistivity_times_mean_free_path_1e-16_ohm_m2": 10.3, "lowest_plasma_frequency_eV": 6.81, "highest_plasma_frequency_eV": 7.18, "resistivity_times_mean_free_path_along_best_axis_1e-16_ohm_m2": 9.93, "resistivity_times_mean_free_path_along_worst_axis_1e-16_ohm_m2": 11.0}, "ground_state": {"method": "r²SCAN", "program": "dft", "energy_above_hull_meV_per_atom": 126, "magnetic_order": "none"}, "notes_on_the_results": {"notes": ["The plasma frequency is 7.18 eV at 5° from a, 7.16 along b and 6.81 at 5° from the normal to the ab plane, with a root mean square of 7.05. On their own k-mesh, these sums have 0.34 states per eV and atom at the Fermi level.", "The resistivity times λ is 9.93 × 10⁻¹⁶ Ω m² at 7° from a, 10.2 along b and 11.0 at 7° from the normal to the ab plane, with a harmonic mean of 10.3.", "The remaining notes are on the crystal's structure and ground state.", "The crystal's relaxation moved far from the starting structure."]}, "run_times": {"this_property": ["r²SCAN single point with band energies, 19 runs (19 atoms, 144 k-points): from 28 s (bands at 67 k-points) to 3.5 min (bands at 1,548 k-points) on 16 vCPUs, summing to 29 min.", "BoltzTraP2, band interpolation and Boltzmann transport, 4 runs (19 atoms, 10 bands): from 5 s (67 irreducible k-points) to 18 s (1,356 irreducible k-points) on 4 vCPUs (AMD EPYC), summing to 42 s.", "BoltzTraP2, band interpolation and Boltzmann transport, 2 runs (19 atoms, 10 bands): 53 s (4,015 irreducible k-points) and 6.1 min (10,835 irreducible k-points) on 32 vCPUs (AMD EPYC).", "Together these used 12 vCPU-hours."]}}